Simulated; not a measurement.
{"series": "On β-ZrF₄(100), TiL₄ hands one L to one Zr atom, and leaves with one of the surface's halogen atoms", "what_changes": "the ligand L", "about": "These values are gathered from the members' own records, and the series may have further members that aren't given here. A pair of members is compared in the methods that have both. The methods disagree on it if two put it in opposite orders, each by more than any stated margin, and it's otherwise too close to tell if one is within that margin. Signs are counted likewise. A percentage is null where the mean size is within the margin. Agreement between methods doesn't show that they're right.", "quantities": [{"quantity": "the largest rise on the whole way from the reactants to the products, any desorption included, in eV", "methods_and_checks": ["A model of a step in thermal atomic layer etching. Materials and reagents are varied systematically, so this pair needn't be a known or workable etch. A star marks what is bound to the surface. Each gas is the one written molecule, though some would condense or form dimers, as those of Al and Ga do strongly. Plane-wave PAW DFT on slabs in the DFT code, with no zero-point terms. A learned potential proposed the structures, r²SCAN+rVV10 converged them, and any other method is a single point on those. This sort missed our check against the temperatures at which chlorosilanes begin to exchange Cl for F on fluoride powders, which tests only an order. Over 14 cases, the path's highest point over the free reagent in r²SCAN+rVV10 put 16 of 22 like pairs (73%) in the measured order, where the mark was 75% and chance gives 50%. No other reagent or sort of surface was tested. Si(CH₃)₄, which doesn't react, lay above SiCl₄ on 5 of the 5 fluorides that have both values, where the mark was 5 of 6. No single step's measured barrier was found. RPBE has no dispersion term, so can put a state that dispersion binds, as it does a large adsorbed molecule, far too high. The methods' agreement is therefore also counted without it. A search with twice the effort and another seed led DFT to a highest saddle or a product over 0.1 eV lower in 8 of 28 repeated cases (by up to 1.19 eV), and to another sort of outcome in 3. On bare oxides alone, it found a lower one in 4 of 7. "], "members": [{"member": "Br", "note": "F* + TiBr₄ → Br* + TiFBr₃. Ti goes to a terminal F of the same Zr atom. The Ti–F bond is already made at the path's start, and its forming may have a barrier. In r²SCAN+rVV10 this path's own products lie 0.8 eV above the saddle. Its path's highest saddle is another motion's. In r²SCAN+rVV10 it is the leaving molecule's desorption (with any later settling of the surface), after the exchange, from the most strongly bound state that a separate search found, into which no path was calculated. Along the path alone it's 0.97 eV. Its own record lists a doubt.", "r²SCAN+rVV10": 1.09, "HSE06-D3(BJ)": 1.02, "rev-vdW-DF2": 0.66, "RPBE": 1.1, "ωB97M-V": 1.02}, {"member": "Cl", "note": "F* + TiCl₄ → Cl* + TiFCl₃. Ti goes to a terminal F of the same Zr atom. The Ti–F bond is already made at the path's start, and its forming may have a barrier. In r²SCAN+rVV10 this path's own products lie 0.6 eV above the saddle. Its own record lists a doubt.", "r²SCAN+rVV10": 1.01, "HSE06-D3(BJ)": 0.95, "rev-vdW-DF2": 0.61, "RPBE": 1.04, "ωB97M-V": 0.97}], "agreement": {"margin": 0.03, "all methods but RPBE": {"on_each_member's_sign": {"agree": 2, "disagree": 0}, "on_each_pair's_order": {"agree": 1, "disagree": 0}}, "all methods": {"on_each_member's_sign": {"agree": 2, "disagree": 0}, "on_each_pair's_order": {"agree": 1, "disagree": 0}}, "HSE06-D3(BJ) against r²SCAN+rVV10": {"on_each_member's_sign": {"agree": 2, "disagree": 0}, "on_each_pair's_order": {"agree": 1, "disagree": 0}, "mean_difference": -0.065, "mean_absolute_difference_as_percent_of_the_mean_size": 6.2, "mean_absolute_difference_in_changes_between_members_as_percent_of_their_mean_size": 12.5}, "rev-vdW-DF2 against r²SCAN+rVV10": {"on_each_member's_sign": {"agree": 2, "disagree": 0}, "on_each_pair's_order": {"agree": 1, "disagree": 0}, "mean_difference": -0.415, "mean_absolute_difference_as_percent_of_the_mean_size": 39.5, "mean_absolute_difference_in_changes_between_members_as_percent_of_their_mean_size": 37.5}, "ωB97M-V against r²SCAN+rVV10": {"on_each_member's_sign": {"agree": 2, "disagree": 0}, "on_each_pair's_order": {"agree": 1, "disagree": 0}, "mean_difference": -0.055, "mean_absolute_difference_as_percent_of_the_mean_size": 5.2, "mean_absolute_difference_in_changes_between_members_as_percent_of_their_mean_size": 37.5}, "RPBE against r²SCAN+rVV10": {"on_each_member's_sign": {"agree": 2, "disagree": 0}, "on_each_pair's_order": {"agree": 1, "disagree": 0}, "mean_difference": 0.02, "mean_absolute_difference_as_percent_of_the_mean_size": 1.9, "mean_absolute_difference_in_changes_between_members_as_percent_of_their_mean_size": 25.0}}}, {"quantity": "the adsorption energy, in eV", "methods_and_checks": ["A model of a step in thermal atomic layer etching. Materials and reagents are varied systematically, so this pair needn't be a known or workable etch. A star marks what is bound to the surface. Each gas is the one written molecule, though some would condense or form dimers, as those of Al and Ga do strongly. Plane-wave PAW DFT on slabs in the DFT code, with no zero-point terms. A learned potential proposed the structures, r²SCAN+rVV10 converged them, and any other method is a single point on those. This sort missed our check against the temperatures at which chlorosilanes begin to exchange Cl for F on fluoride powders, which tests only an order. Over 14 cases, the path's highest point over the free reagent in r²SCAN+rVV10 put 16 of 22 like pairs (73%) in the measured order, where the mark was 75% and chance gives 50%. No other reagent or sort of surface was tested. Si(CH₃)₄, which doesn't react, lay above SiCl₄ on 5 of the 5 fluorides that have both values, where the mark was 5 of 6. No single step's measured barrier was found. RPBE has no dispersion term, so can put a state that dispersion binds, as it does a large adsorbed molecule, far too high. The methods' agreement is therefore also counted without it. A search with twice the effort and another seed led DFT to a highest saddle or a product over 0.1 eV lower in 8 of 28 repeated cases (by up to 1.19 eV), and to another sort of outcome in 3. On bare oxides alone, it found a lower one in 4 of 7. "], "members": [{"member": "Br", "note": "F* + TiBr₄ → Br* + TiFBr₃. The gas is bound as an adduct, by its Ti to the surface's F. A ligand has all but passed to the surface. Its own record lists a doubt.", "r²SCAN+rVV10": -0.91, "HSE06-D3(BJ)": -0.94, "rev-vdW-DF2": -0.47, "RPBE": 0.9, "ωB97M-V": -0.89}, {"member": "Cl", "note": "F* + TiCl₄ → Cl* + TiFCl₃. The gas is bound as an adduct, by its Ti to the surface's F. A ligand has all but passed to the surface. Its own record lists a doubt.", "r²SCAN+rVV10": -0.97, "HSE06-D3(BJ)": -0.92, "rev-vdW-DF2": -0.54, "RPBE": 0.77, "ωB97M-V": -0.94}], "agreement": {"margin": 0.03, "all methods but RPBE": {"on_each_member's_sign": {"agree": 2, "disagree": 0}, "on_each_pair's_order": {"agree": 0, "disagree": 0, "too_close_to_tell": 1}}, "all methods": {"on_each_member's_sign": {"agree": 0, "disagree": 2}, "on_each_pair's_order": {"agree": 0, "disagree": 0, "too_close_to_tell": 1}}, "HSE06-D3(BJ) against r²SCAN+rVV10": {"on_each_member's_sign": {"agree": 2, "disagree": 0}, "on_each_pair's_order": {"agree": 0, "disagree": 0, "too_close_to_tell": 1}, "mean_difference": 0.01, "mean_absolute_difference_as_percent_of_the_mean_size": 4.3, "mean_absolute_difference_in_changes_between_members_as_percent_of_their_mean_size": 133.3}, "rev-vdW-DF2 against r²SCAN+rVV10": {"on_each_member's_sign": {"agree": 2, "disagree": 0}, "on_each_pair's_order": {"agree": 1, "disagree": 0}, "mean_difference": 0.435, "mean_absolute_difference_as_percent_of_the_mean_size": 46.3, "mean_absolute_difference_in_changes_between_members_as_percent_of_their_mean_size": 16.7}, "ωB97M-V against r²SCAN+rVV10": {"on_each_member's_sign": {"agree": 2, "disagree": 0}, "on_each_pair's_order": {"agree": 1, "disagree": 0}, "mean_difference": 0.025, "mean_absolute_difference_as_percent_of_the_mean_size": 2.7, "mean_absolute_difference_in_changes_between_members_as_percent_of_their_mean_size": 16.7}, "RPBE against r²SCAN+rVV10": {"on_each_member's_sign": {"agree": 0, "disagree": 2}, "on_each_pair's_order": {"agree": 1, "disagree": 0}, "mean_difference": 1.77, "mean_absolute_difference_as_percent_of_the_mean_size": 188.8, "mean_absolute_difference_in_changes_between_members_as_percent_of_their_mean_size": 116.7}}}, {"quantity": "the reaction energy, in eV", "methods_and_checks": ["A model of a step in thermal atomic layer etching. Materials and reagents are varied systematically, so this pair needn't be a known or workable etch. A star marks what is bound to the surface. Each gas is the one written molecule, though some would condense or form dimers, as those of Al and Ga do strongly. Plane-wave PAW DFT on slabs in the DFT code, with no zero-point terms. A learned potential proposed the structures, r²SCAN+rVV10 converged them, and any other method is a single point on those. This sort missed our check against the temperatures at which chlorosilanes begin to exchange Cl for F on fluoride powders, which tests only an order. Over 14 cases, the path's highest point over the free reagent in r²SCAN+rVV10 put 16 of 22 like pairs (73%) in the measured order, where the mark was 75% and chance gives 50%. No other reagent or sort of surface was tested. Si(CH₃)₄, which doesn't react, lay above SiCl₄ on 5 of the 5 fluorides that have both values, where the mark was 5 of 6. No single step's measured barrier was found. RPBE has no dispersion term, so can put a state that dispersion binds, as it does a large adsorbed molecule, far too high. The methods' agreement is therefore also counted without it. A search with twice the effort and another seed led DFT to a highest saddle or a product over 0.1 eV lower in 8 of 28 repeated cases (by up to 1.19 eV), and to another sort of outcome in 3. On bare oxides alone, it found a lower one in 4 of 7. "], "members": [{"member": "Br", "note": "F* + TiBr₄ → Br* + TiFBr₃. Its own record lists a doubt.", "r²SCAN+rVV10": 0.07, "HSE06-D3(BJ)": 0.06, "rev-vdW-DF2": 0.1, "RPBE": 0.2, "ωB97M-V": 0.05}, {"member": "Cl", "note": "F* + TiCl₄ → Cl* + TiFCl₃. Its own record lists a doubt.", "r²SCAN+rVV10": 0.04, "HSE06-D3(BJ)": 0.04, "rev-vdW-DF2": 0.07, "RPBE": 0.13, "ωB97M-V": 0.03}], "agreement": {"margin": 0.03, "all methods but RPBE": {"on_each_member's_sign": {"agree": 1, "disagree": 0, "too_close_to_tell": 1}, "on_each_pair's_order": {"agree": 0, "disagree": 0, "too_close_to_tell": 1}}, "all methods": {"on_each_member's_sign": {"agree": 1, "disagree": 0, "too_close_to_tell": 1}, "on_each_pair's_order": {"agree": 0, "disagree": 0, "too_close_to_tell": 1}}, "HSE06-D3(BJ) against r²SCAN+rVV10": {"on_each_member's_sign": {"agree": 2, "disagree": 0}, "on_each_pair's_order": {"agree": 0, "disagree": 0, "too_close_to_tell": 1}, "mean_difference": -0.005, "mean_absolute_difference_as_percent_of_the_mean_size": 9.1, "mean_absolute_difference_in_changes_between_members_as_percent_of_their_mean_size": 33.3}, "rev-vdW-DF2 against r²SCAN+rVV10": {"on_each_member's_sign": {"agree": 2, "disagree": 0}, "on_each_pair's_order": {"agree": 0, "disagree": 0, "too_close_to_tell": 1}, "mean_difference": 0.03, "mean_absolute_difference_as_percent_of_the_mean_size": 54.5, "mean_absolute_difference_in_changes_between_members_as_percent_of_their_mean_size": 0.0}, "ωB97M-V against r²SCAN+rVV10": {"on_each_member's_sign": {"agree": 1, "disagree": 0, "too_close_to_tell": 1}, "on_each_pair's_order": {"agree": 0, "disagree": 0, "too_close_to_tell": 1}, "mean_difference": -0.015, "mean_absolute_difference_as_percent_of_the_mean_size": 27.3, "mean_absolute_difference_in_changes_between_members_as_percent_of_their_mean_size": 33.3}, "RPBE against r²SCAN+rVV10": {"on_each_member's_sign": {"agree": 2, "disagree": 0}, "on_each_pair's_order": {"agree": 0, "disagree": 0, "too_close_to_tell": 1}, "mean_difference": 0.11, "mean_absolute_difference_as_percent_of_the_mean_size": 200.0, "mean_absolute_difference_in_changes_between_members_as_percent_of_their_mean_size": 133.3}}}]}